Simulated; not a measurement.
{"formula": "BiSe", "space_group": "P-3m1", "property": "Seebeck coefficient against doping and temperature", "of": {"carriers": "electrons"}, "method": {"name": "Boltzmann equation at a constant relaxation time, on r²SCAN's bands with spin–orbit coupling and without rVV10", "program": "The DFT code and BoltzTraP2 26.3.1", "known_error": "In our tests on six undoped semimetals at 300 K, it had the wrong sign in four, and missed the measured coefficients by 9 to 177 μV/K. In later tests with the DFT code on ScAs and WSi₂, whose bands overlap by over 1 eV, it had the right signs, and missed their small coefficients by up to 7 μV/K. In our tests on 18 doped crystals with gaps under 1 eV in r²SCAN, it missed 76 measured coefficients by 24 μV/K in the median, and nine in ten by under 100. Our checks add no k-points between the lines that a note describes, so a value can occasionally be off by several times what they show, above all where many bands cross near an edge, as in a supercell."}, "notes": ["Each mass is that of one parabolic band with as many electrons and the same conductivity or Seebeck coefficient. Those are of the electrons alone, and count the undoped crystal's own among them.", "The values without an axis are for grains of all orientations side by side.", "While one sign of carrier conducts, the coefficient depends on how the relaxation time changes with energy, and not on its length. The second set of values has scattering in proportion to the density of states, which in doped crystals missed measurements by more, nearly always falling short, and sometimes had the wrong sign. Among undoped semimetals it had the measured sign in CoSi, NbP, NbAs, TaAs and ScAs, but on r²SCAN's bands not in Fe₂VAl.", "Doping only moves the Fermi level in the static crystal's bands, which is crude at 10²¹ per cm³. Phonon drag and polarons are left out, and whether the crystal can be so doped or so heated isn't calculated."], "caution": "Some of these results are doubtful; see the notes after them.", "values": {"net_doping_per_cm3": [1e+18, 1e+19, 1e+20, 1e+21], "seebeck_coefficient_microvolt_per_K": {"300 K": [-28, -36, -68, -23], "600 K": [-41, -45, -72, -47], "900 K": [-58, -60, -77, -67]}, "seebeck_coefficient_with_scattering_by_density_of_states_microvolt_per_K": {"300 K": [-42, -46, -66, 1], "600 K": [-59, -60, -66, -1], "900 K": [-53, -54, -58, -8]}, "seebeck_coefficient_by_axis_microvolt_per_K": {"a": {"300 K": [-30, -39, -69, -19], "600 K": [-37, -40, -65, -41], "900 K": [-47, -49, -65, -61]}, "c": {"300 K": [23, 21, -28, -39], "600 K": [-137, -142, -187, -70], "900 K": [-211, -211, -213, null]}}, "conductivity_over_relaxation_time_1e18_per_ohm_m_s": {"300 K": [7.2, 7.3, 11, 56], "600 K": [12, 12, 14, 53], "900 K": [17, 17, 18, 49]}, "conductivity_over_relaxation_time_by_axis_1e18_per_ohm_m_s": {"a": {"300 K": [10, 11, 16, 68], "600 K": [17, 18, 20, 65], "900 K": [23, 23, 25, 61]}, "c": {"300 K": [0.96, 0.94, 0.85, 32], "600 K": [1.6, 1.6, 2.1, 28], "900 K": [3.2, 3.3, 4.2, 25]}}, "undoped_seebeck_coefficient_microvolt_per_K": {"300 K": -27, "600 K": -41, "900 K": -58}, "undoped_seebeck_coefficient_with_scattering_by_density_of_states_microvolt_per_K": {"300 K": -42, "600 K": -59, "900 K": -53}, "undoped_seebeck_coefficient_by_axis_microvolt_per_K": {"a": {"300 K": -29, "600 K": -36, "900 K": -47}, "c": {"300 K": 23, "600 K": -137, "900 K": -211}}, "undoped_conductivity_over_relaxation_time_1e18_per_ohm_m_s": {"300 K": 7.2, "600 K": 12, "900 K": 17}, "undoped_conductivity_over_relaxation_time_by_axis_1e18_per_ohm_m_s": {"a": {"300 K": 10, "600 K": 17, "900 K": 23}, "c": {"300 K": 0.96, "600 K": 1.6, "900 K": 3.2}}, "undoped_carriers_of_each_sign_per_cm3": {"300 K": 3.8e+19, "600 K": 9.6e+19, "900 K": 1.6e+20}, "fermi_level_above_the_conduction_band_bottom_eV": {"300 K": [0.0, 0.01, 0.05, 0.32], "600 K": [0.01, 0.02, 0.05, 0.31], "900 K": [0.02, 0.02, 0.05, 0.29]}, "conductivity_mass_in_electron_masses": {"300 K": [0.27, 0.27, 0.31, 0.5], "600 K": [0.36, 0.36, 0.38, 0.53], "900 K": [0.42, 0.42, 0.43, 0.58]}, "seebeck_mass_in_electron_masses": {"300 K": [0.94, 0.93, 0.81, 0.77], "600 K": [0.82, 0.82, 0.81, 0.79], "900 K": [0.82, 0.82, 0.82, 0.8]}, "highest_power_factor_over_relaxation_time_1e10_W_per_m_K2_s": {"300 K": 6.1, "600 K": 17, "900 K": 26}, "doping_at_that_power_factor_per_cm3": {"300 K": 4e+20, "600 K": 5e+20, "900 K": 6e+20}, "seebeck_coefficient_at_that_power_factor_microvolt_per_K": {"300 K": -46, "600 K": -75, "900 K": -86}, "overlap_of_these_bands_eV": 0.03}, "structure": {"cell": {"a": 4.211, "c": 23.486}, "sites": [["Bi", "2c", 0, 0, 0.1227], ["Bi", "2d", "1/3", "2/3", 0.2838], ["Bi", "2d", "1/3", "2/3", 0.5375], ["Se", "2c", 0, 0, 0.3495], ["Se", "2d", "1/3", "2/3", 0.0585], ["Se", "2d", "1/3", "2/3", 0.7958]], "relaxed_in": "r²SCAN+rVV10", "starting_structure": "a calculated one from the Materials Project"}, "ground_state": {"method": "r²SCAN+rVV10", "program": "dft", "energy_above_hull_meV_per_atom": 5, "magnetic_order": "none"}, "notes_on_the_results": {"notes": ["The undoped crystal's own electrons and holes change the coefficient by 10 μV/K or more up to 10²⁰ per cm³ at 300 K, up to 10²⁰ at 600 K and up to 10²⁰ at 900 K, and the second set's often at heavier doping and lower temperature too. Those values hang on the overlap, and on giving electrons and holes the same relaxation time. r²SCAN can close a real gap. HSE06 gives these bands no gap.", "The bands have an overlap of 0.03 eV, against an overlap of 0.15 eV without spin–orbit coupling. A narrow gap or an overlap can change much with the method, and these results with it.", "The sums count the calculated bands' states within 1.2 eV of the band edges, with BoltzTraP2's limit on the Fermi function's argument (fd._FD_XMAX) set to 60. For the second set, our script finds the mean squared velocity at each energy in bins of 0.005 meV, on up to eight randomly shifted k-meshes.", "BoltzTraP2 interpolated the bands from 1,348 k-points that symmetry leaves distinct, and misses further points near the edges by about 1 meV. The crystal's lattice planes lie up to 23.5 Å apart, so each k-point near a band edge was put on a line of 16 across the zone, at right angles to those planes. As a check, the sums were repeated with lines of half as many, and with a Fourier series that is smoother from one line to the next, and on a coarser mesh of the interpolated bands, each time with other random shifts. That changes the given tables of Seebeck coefficients and conductivities by 3% or less, with a coefficient's size taken as at least 86 μV/K and at most 500. Any that it changes by over 5%, or doesn't give, is null, as is an axis's coefficient wherever its conductivity is. So is any mass or power factor that rests on one, or itself changes by over 10%, or whose best doping isn't settled.", "If the real crystal has a gap, even HSE06 may leave it too narrow or closed, since the structure was relaxed without one, which can move the bonds that set it.", "The undoped values hang on the overlap, and the coefficient above all on the assumption that electrons and holes have the same relaxation time.", "The highest power factor is sought among the dopings of 10¹⁷ to 10²¹ per cm³ that give the coefficient the carriers' own sign, and leave the Fermi level within 0.5 eV of the overlap. At 300, 600 and 900 K its coefficient is under 100 μV/K in size, so the carriers' own conduction of heat would leave a poor thermoelectric.", "The remaining notes are on the crystal's structure and ground state.", "Learned potentials relaxed some other structures of this formula and put them higher, and DFT didn't calculate them, so one may still be lower.", "The ground state's bands, in r²SCAN+rVV10, touch or overlap only slightly, and that functional can close a real gap."]}, "run_times": {"this_property": ["r²SCAN single point, 2 runs (12 atoms): 8 s (36 k-points) and 21 s (288 k-points) on 4 vCPUs (AMD EPYC).", "r²SCAN single point with band energies, 3 runs (12 atoms, 200 k-points): from 8 s (bands at 23 k-points) to 26 s (bands at 232 k-points) on 16 vCPUs (AMD EPYC), summing to 45 s.", "r²SCAN+SOC single point with band energies, 10 runs (12 atoms, 200 k-points): from 33 s (bands at 19 k-points) to 4.7 min (bands at 183 k-points) on 16 vCPUs, summing to 20 min.", "BoltzTraP2, band interpolation and Boltzmann transport, 4 runs (12 atoms, 9 bands): from 30 s (680 irreducible k-points) to 72 s (1,348 irreducible k-points) on 4 vCPUs (AMD EPYC), summing to 3.8 min.", "Together these used 5.9 vCPU-hours."]}}